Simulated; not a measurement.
{"formula": "Tb3Mn3Ga2Si", "space_group": "P-62m", "property": "surface energy and work function", "of": {"face": "(1 0 -1 0)", "terminations": ["half a plane of Tb, with Tb at 1.06 Å, Ga at 1.53 Å, Mn at 2.16 Å, TbMnSi at 3.58 Å and Mn at 4.98 Å beneath it as cut", "half a plane of Tb, with Ga at 0.48 Å, Mn at 1.14 Å, TbMnSi at 2.55 Å and Mn at 3.96 Å beneath it as cut"]}, "method": {"name": "r²SCAN on a slab", "program": "our DFT code", "known_error": "In our r²SCAN tests on four faces of Fe and Ni, work functions were 0.25 to 1.0 eV too low, and Fe's mean surface energy matched measurement; other magnets' are untested."}, "notes": ["The slab was started in the crystal's magnetic order, and no other was tried at the face.", "The surface stress is rough: in our test on one face of a metal, it went from 0.8 to 1.9 N/m with the mesh and the thickness.", "The moments are sizes, for each element's outermost atoms, however deep those lie. Each is within a sphere whose radius is about 0.4 of its atom's shortest bond, so a change in that bond at the face changes the value by that alone.", "The cut leaves half of one plane on each side, and a face that ends in a whole plane can have very different values.", "The slab's two sides differ, so its energy and stress are their means, and any pair of numbers is in the order of the terminations.", "The slab is bare and stoichiometric. A learned potential (PET-OMat) chose its cut and starting positions, from which r²SCAN relaxed it, with its middle held. A reconstruction may have been missed, and no other thickness was tried.", "The remaining notes are on the crystal's structure and ground state.", "Tb is calculated as trivalent, with its 4f electrons held in the core, so their moment and levels are left out. Its PAW file is pslibrary's, regenerated with an added f projector that was set by agreement with VASP.", "r²SCAN can give a metal moments that are too large, or that the real one lacks, and can choose the wrong order.", "r²SCAN's large moments on Mn made several metals' volumes over 5% too large in our tests."], "caution": "The crystal's structure or ground state is in some doubt; see the notes after the results.", "structure": {"cell": {"a": 7.107, "c": 4.157}, "sites": [["Tb", "3f", 0.4163, 0, 0], ["Mn", "3g", 0.7701, 0, 0.5], ["Ga", "2d", "1/3", "2/3", 0.5], ["Si", "1a", 0, 0, 0]], "relaxed_in": "r²SCAN", "starting_structure": "a calculated one from the Materials Project", "slab": {"atoms": 36, "thickness_A": 12.3, "surface_cell": {"a": 4.16, "b": 14.28, "gamma": 90.0}}}, "values": {"mean_surface_energy_J_per_m2": 1.6, "work_function_eV": [2.83, 3.53], "mean_tensile_surface_stress_averaged_over_directions_N_per_m": 1.3, "outer_atoms_move_out_from_slab_middle_A": [{"Tb": -0.24}, {"Tb": -0.06}], "moment_within_spheres_of_topmost_atoms_μB": [{"Mn": 3.94}, {"Mn": 4.04}], "their_moment_within_spheres_in_the_crystal_μB": [{"Mn": 3.86}, {"Mn": 3.9}]}, "ground_state": {"method": "r²SCAN", "program": "our DFT code", "energy_above_hull_meV_per_atom": 30, "magnetic_order_without_4f_moments": "antiferromagnetic"}, "notes_on_the_results": {"notes": ["The cut breaks 16.8 Tb–Mn (3.25 to 3.33 Å), 13.5 Tb–Ga (2.97 to 2.99 Å), 10.1 Tb–Tb (3.64 to 3.75 Å), 6.7 Mn–Ga (2.77 to 2.80 Å) and 1.7 Tb–Si (2.99 Å) bonds per nm², for the two new faces together.", "Another cut of this face gives 1.55 J/m², as the mean of its two sides.", "The remaining notes are on the crystal's structure and ground state.", "The crystal lies 30 meV per atom above another structure of this formula, one from the Materials Project in space group P-6.", "A non-collinear magnetic order, of which none was calculated, is likely to be lower.", "In its magnetic order, a distortion strains the crystal by up to 0.7% and shifts atoms by up to 0.03 Å, which is averaged out in the structure that is given."]}, "run_times": {"this_property": ["The learned potential PET-OMat, first guess at the structure, which DFT may not use (18 atoms): 7 s on 4 vCPUs (Intel Xeon).", "The learned potential PET-OMat, screening and relaxations of candidate slabs, 4 runs: from 41 s (at most 96 atoms, 1 face) to 2.7 min (at most 116 atoms, 2 faces) on 16 vCPUs (AMD EPYC), summing to 7.6 min.", "Our DFT code, r²SCAN relaxation in a fixed cell, 4 runs (spin-polarised, cell with vacuum): from 67 s (18 atoms, 54 k-points, 6 steps) to 5.3 min (36 atoms, 27 k-points, 10 steps) on 16 vCPUs (AMD EPYC), summing to 14 min.", "Our DFT code, r²SCAN single point, 8 runs (spin-polarised): from 1.7 min (18 atoms, 104 k-points, cell with vacuum) to 17 min (54 atoms, 40 k-points, cell with vacuum) on 16 vCPUs, summing to 45 min.", "Together these used 18 vCPU-hours.", "These runs were for 4 cuts of its faces together."]}}